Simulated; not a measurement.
{"step": "TaBr* → Ta* + Br*", "covered_by": "I*, 4 in the cell, or 2.9 a nm²", "face": "Al₃Ta(110)", "about": "Part of a network of reactions for the thermal atomic layer deposition of Al3Ta on itself. The slab was cut from the crystal at rev-vdW-DF2's lattice (a = 3.846, c = 8.550 Å), and is 8.1 Å thick, with its lowest 57% of atoms held and Al outermost. In rev-vdW-DF2 it had the lowest surface energy of 23 endings of 9 low-index faces that aren't polar, each in its smallest cell, at chemical potentials midway between those of the film's equilibria with its two neighbouring solids. In rev-vdW-DF2's tests of this slab with Cl, CO and an adatom, a finer k-mesh than the energies' moved an energy of adsorption by up to 0.01 eV (0.7%), a wider cell (where the site was the same) by 0.01 eV (0.6%), and more held layers by 0.04 eV (2.3%), where the percentages are of those energies' mean size.", "method": "Plane-wave PAW DFT in our DFT code. rev-vdW-DF2 made the structures and vibrations, from starts that learned potentials proposed, and r²SCAN+rVV10, optB88-vdW and RPBE are single points on those structures. optB88-vdW is close kin to rev-vdW-DF2, so their agreement shows little. RPBE has no dispersion, so it binds large fragments too weakly, to the slab and to each other. A star marks what is adsorbed. Energies are electronic, with no zero-point energy unless they say so. PET-MAD ran with D3 dispersion. The slab is Al66Ta18, with its lowest 48 atoms held, in a cell of 1.40 nm² by 25 Å, with a dipole correction. Its k-mesh is 2×2 shifted for structures and 3×3 for energies, which are extrapolated from a Gaussian smearing of 0.2 eV. Each energy had a search for lower electronic states. rev-vdW-DF2's also tested for a magnet, and the other methods have spin only where it found one. In a bond or a structure the slab's atoms are marked (s) and the layer's (l), and z is from the slab's highest atom under the layer alone. Atoms count as bonded within 1.22 times the sum of their covalent radii plus 0.1 Å, and hollows of different stacking aren't told apart. Wavenumbers are with the slab held still, so by the reduced mass the stretch of a bond to one of its atoms is too low, by up to about half where that atom is much the lighter. The layer is held still too, so the stretch of a heavy atom's bond to one of its light atoms can be several times too low. The layer's copies are spectators, and whatever the equation names is added to them. Every structure has that same count, which stay whole on the slab but are arranged anew, and its energy is taken against the layer alone, as its own search arranged it, which needn't be the lowest way. What is added can squeeze the spectators into the rest of a small cell, which can cost more than on a wide face at this coverage. Only a metal atom that is added, bare or in a complex, may bond to spectators, and not if one of its ligands is their like. Any other bond to one counts as another species, and so as another step. Whether such a layer would form, or last at a process's temperature, isn't tested here. Each reactant and product is at its lowest found, in a cell of its own with the whole layer.", "the_layer_alone_in_rev-vdW-DF2": {"copies_by_their_bonds": {"I to 2 Al": 4}}, "search": "The learned potential PET-MAD began 18 scans and 40 guesses with the bonds half made, tried tops in 64 further arrangements of the spectators, and refined the lowest. DFT tried 2 of its lowest paths, and a lower one may exist. Moves between sites, of the spectators too, are taken to be faster than the step.", "known_errors": ["Against 15 barriers of small molecules on Ru, Rh, Ir and NiAl, derived from measurements (three are those of functionals that match molecular beams, one of them RPBE), the mean absolute error was 0.41 eV (46% of the mean size) in rev-vdW-DF2, 0.50 (55%) in r²SCAN+rVV10, 0.35 (39%) in optB88-vdW and 0.16 (18%) in RPBE. On average rev-vdW-DF2 put the 7 from the gas 0.56 eV (77%) too low, the 5 splittings on the surface 0.29 eV (31%) too low and the 3 recombinations 0.28 eV (22%) too high. In rev-vdW-DF2, 29 differences between them of over 0.2 eV (0.87 on average) were 58% off, and 86% had the right sign. So rev-vdW-DF2 missed our pass mark (0.2 eV and 25%, with differences under 50% off and 85% right in sign). RPBE met it. Trends between faces are barely tested. No measured case had a halogen, a precursor or a large ligand, or was on Mo or a silicide.", "In all 26 whole reactions that were checked against tabulated enthalpies (of metal halides, carbonyls and RuO₄), all four methods put the way from the gaseous precursor to the film too far uphill, by a mean 1.6 to 1.9 eV a molecule (47% to 57% of the mean size). Their spread doesn't show this error, and how it's shared among the steps is unknown.", "That check is of clean faces. Among spectators only two values were checked, water's binding among O on Ru and CO's barrier to burning among O on Rh (with 0.44 of a layer, against the measured 0.5), and the mean absolute error was 0.18 eV (20% of the mean size) in rev-vdW-DF2, 0.33 (37%) in r²SCAN+rVV10, 0.18 (21%) in optB88-vdW and 0.27 (30%) in RPBE. These are too few for a pass.", "A lower arrangement may exist. A fragment that is no step's reactant has seldom had such a start.", "Of 161 random states and tops on covered faces, a search twice as long from another seed found one lower by over 0.1 eV for 29 (18%), by 1.12 eV at most, and only a higher one for 25. It found one for 1 of the 2 that had none.", "In 14 random cases with no spin in the narrower cells, VASP's r²SCAN+rVV10 gave the saddles' heights over their two ends within 0.008 eV of this program's on average (1.0% of their mean size), and 0.04 eV at worst."], "outcome": "The top is a saddle that was converged on DFT's forces, with a negative curvature along its mode. DFT relaxations from its two sides gave the structures before and after it. Those could stop at 0.05 eV/Å, so either may be a shelf and no true minimum.", "top_above_the_reactants_eV": {"covered": {"rev-vdW-DF2": 0.38, "r²SCAN+rVV10": 0.39, "optB88-vdW": 0.35}, "clean": {"rev-vdW-DF2": 0.88, "r²SCAN+rVV10": 1.14, "optB88-vdW": 0.86, "RPBE": 0.98}}, "top_above_the_products_eV": {"covered": {"rev-vdW-DF2": 0.25, "r²SCAN+rVV10": 0.24, "optB88-vdW": 0.25, "RPBE": 0.21, "range": "0.04 eV, 17% of their mean size (0.01 eV without RPBE)"}, "clean": {"rev-vdW-DF2": 0.17, "r²SCAN+rVV10": 0.17, "optB88-vdW": 0.15, "RPBE": 0.15}}, "reaction_energy_eV": {"covered": {"rev-vdW-DF2": 0.12, "r²SCAN+rVV10": 0.15, "optB88-vdW": 0.1, "signs": "agree"}, "clean": {"rev-vdW-DF2": 0.7, "r²SCAN+rVV10": 0.97, "optB88-vdW": 0.71, "RPBE": 0.83}}, "rise_of_the_top_from_the_clean_face_eV": {"rev-vdW-DF2": -1.06, "r²SCAN+rVV10": -1.24, "optB88-vdW": -1.01, "RPBE": -0.92, "range": "0.32 eV, 30% of their mean size (0.23 eV without RPBE)", "signs": "agree"}, "rates": {"about": "By transition-state theory, at kT/h over the highest in free energy of the top and the two sides, with no tunnelling, diffusion or count of equivalent paths. Where two fragments meet, a constant is per site, and is to be multiplied by both coverages. The adsorbate's atoms vibrate harmonically on a rigid slab, with imaginary modes and those under 50 cm⁻¹ raised to that, which understates the entropy of what is loosely bound. They leave out the layer's own vibrations and the entropy of its arrangements.", "°C": [200, 300, 400], "forward": {"rev-vdW-DF2_zero_point_change_to_the_top_eV": -0.01, "rev-vdW-DF2_prefactor_over_the_top_at_300_°C_per_s": "3.4e+12", "log10_rate_constant_per_s": {"rev-vdW-DF2": [8.6, 9.3, 9.8], "r²SCAN+rVV10": [8.4, 9.2, 9.7], "optB88-vdW": [8.8, 9.5, 10.0], "RPBE": [9.8, 10.3, 10.6], "range": [1.4, 1.1, 0.9], "range_without_RPBE": [0.4, 0.3, 0.3]}}, "backward": {"rev-vdW-DF2_zero_point_change_to_the_top_eV": -0.01, "rev-vdW-DF2_prefactor_over_the_top_at_300_°C_per_s": "2.7e+12", "log10_rate_constant_per_s": {"rev-vdW-DF2": [9.8, 10.3, 10.6], "r²SCAN+rVV10": [9.9, 10.3, 10.7], "optB88-vdW": [9.8, 10.3, 10.6], "RPBE": [10.3, 10.7, 10.9], "range": [0.5, 0.4, 0.3], "range_without_RPBE": [0.1, 0.0, 0.1]}}}, "in_rev-vdW-DF2": {"apart": {"TaBr*": "Ta to 4 Al and 1 Ta; Br to 1 Al; Ta to a spectator's I (×2)", "Ta*": "Ta to 4 Al and 1 Ta; Ta to a spectator's I (×2)", "Br*": "Br to 2 Al"}, "along_the_path": {"before": {"eV_against_the_top_on_the_structures_mesh": -0.47, "parting_Ta1–Br2_Å": 2.55, "bonded": "Ta to 4 Al and 1 Ta; Br to 1 Al; Ta to a spectator's I (×2)"}, "top": {"eV_against_the_top_on_the_structures_mesh": 0.0, "parting_Ta1–Br2_Å": 3.48, "bonded": "Ta to 4 Al and 1 Ta; Br to 2 Al; Ta to a spectator's I (×2)"}, "after": {"eV_against_the_top_on_the_structures_mesh": -0.04, "parting_Ta1–Br2_Å": 4.08, "bonded": "Ta to 4 Al and 1 Ta; Br to 2 Al; Ta to a spectator's I (×2)"}}, "at_the_top": {"bonds_to_the_slab_Å": {"Ta1–Ta(s)": [2.63], "Ta1–Al(s)": [2.77, 2.89, 2.9, 2.91], "Br2–Al(s)": [2.55, 2.73]}, "bader_charge_e": -0.38, "bader_charges_e": {"Ta1": 0.38, "Br2": -0.76}, "work_function_eV": {"the_layer_alone": 4.75, "with_it": 4.74}, "wavenumbers_cm-1": "33i 48 70 127 131 152", "to_the_nearest_spectators_Å": ["Ta1–I(l) 2.74", "Ta1–I(l) 2.80", "Br2–I(l) 4.85"], "structure_Å": "Ta1 0.00 0.00 1.24; Br2 2.60 2.06 2.28; Ta(s) 0.04 0.04 -1.39; Al(s) 1.42 -2.19 -0.01; Al(s) -1.36 2.26 0.01; Al(s) -1.35 -2.12 0.07; Al(s) 1.34 2.27 0.06; Al(s) 4.10 2.22 0.00; I(l) -2.13 0.77 2.79; I(l) 1.64 -1.65 2.80; I(l) 0.00 6.16 2.44"}}, "notes_on_the_results": {"doubts": ["In rev-vdW-DF2 1 of 5 starts of TaBr* didn't stay as they were. The lowest of those bonded to a spectator, or changed or pushed off one, 0.08 eV above the given state.", "In rev-vdW-DF2 3 of 5 starts of Ta* didn't stay as they were. The lowest of those bonded to a spectator, or changed or pushed off one, 0.02 eV above the given state."]}, "run_times": ["a search for a fragment's layers with the learned potential PET-MAD (102 atoms): 1,970 s on 16 vCPUs (AMD EPYC).", "anneals by molecular dynamics, and relaxations with a learned potential, and not DFT (88 atoms): 87 s on one shared H100.", "relaxations with a learned potential, and not DFT (88 atoms): 1 s on one shared H100.", "rev-vdW-DF2 relaxation of a slab in our DFT code, 4 runs (88 atoms): 58 to 90 s each on 16 vCPUs (AMD EPYC).", "rev-vdW-DF2 single point on a slab in our DFT code, with a search for lower electronic states, 3 runs (88 to 90 atoms): 101 to 383 s each on 16 vCPUs (AMD EPYC, Intel Xeon).", "a search for a fragment's poses with the learned potential PET-MAD (86 atoms): 120 s on 16 vCPUs (AMD EPYC).", "a search for a step's saddles with the learned potential PET-MAD, 2 runs (86 to 90 atoms): 835 to 904 s each on 16 vCPUs (AMD EPYC, Intel Xeon).", "a search for a fragment's poses among spectators with the learned potential PET-MAD (90 atoms): 304 s on 16 vCPUs (AMD EPYC).", "rev-vdW-DF2 search for a saddle and its ends in our DFT code, with the learned potential PET-MAD choosing the steps (90 atoms): 765 s on 16 vCPUs (AMD EPYC).", "r²SCAN+rVV10 single point on a slab in our DFT code, with a search for lower electronic states, 2 runs (88 to 90 atoms): 188 to 218 s each on 16 vCPUs (AMD EPYC).", "optB88-vdW single point on a slab in our DFT code, with a search for lower electronic states, 2 runs (88 to 90 atoms): 52 to 77 s each on 16 vCPUs (AMD EPYC).", "RPBE single point on a slab in our DFT code, with a search for lower electronic states, 2 runs (88 to 90 atoms): 36 to 53 s each on 16 vCPUs (AMD EPYC).", "rev-vdW-DF2 force constants of an adsorbate by finite differences in our DFT code (90 atoms): 244 s on 16 vCPUs (Intel Xeon)."]}